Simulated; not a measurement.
{"formula": "MoGaAl4", "space_group": "P6_322", "property": "electric field gradients and quadrupole couplings", "method": {"name": "r²SCAN", "program": "dft", "known_error": "In our tests on 74 crystals, 83 quadrupole couplings of various elements lay typically 10% from the measured ones, and within 25% four times in five, though small ones can be far off."}, "notes": ["The gradients are for atoms at rest. Vzz is the tensor's principal value of largest size. A coupling is the size of eQVzz/h, for the isotope's tabulated quadrupole moment Q (Stone, IAEA, INDC(NDS)-0833, 2021). A site's number counts its element's sites in the structure's order."], "caution": "Some of these results are doubtful; see the notes after them.", "values": {"sites": {"Mo": {"Vzz_1e21_V_per_m2": 4.18, "asymmetry": 0.0, "isotope": "95Mo", "quadrupole_coupling_size_MHz": 2.22, "highest_NQR_line_MHz": 0.667}, "Ga": {"Vzz_1e21_V_per_m2": 3.27, "asymmetry": 0.0, "isotope": "69Ga", "quadrupole_coupling_size_MHz": 13.5, "highest_NQR_line_MHz": 6.75}, "Al1": {"Vzz_1e21_V_per_m2": 2.01, "asymmetry": 0.0, "Vzz_axis": "along c", "isotope": "27Al", "quadrupole_coupling_size_MHz": 7.13, "highest_NQR_line_MHz": 2.14}, "Al2": {"Vzz_1e21_V_per_m2": -3.49, "asymmetry": 0.62, "Vzz_axis": "at 17° to its shortest bond (to Mo)", "isotope": "27Al", "quadrupole_coupling_size_MHz": 12.4, "highest_NQR_line_MHz": 3.49}}}, "structure": {"cell": {"a": 4.895, "c": 8.751}, "sites": [["Mo", "2c", "1/3", "2/3", 0.25], ["Ga", "2d", "1/3", "2/3", 0.75], ["Al", "2b", 0, 0, 0.25], ["Al", "6g", 0.6623, 0, 0]], "relaxed_in": "r²SCAN", "starting_structure": "a calculated one, made by putting other elements into a structure from the Materials Project or the Crystallography Open Database and relaxing it with the learned potential PET-OMat"}, "ground_state": {"method": "r²SCAN", "program": "dft", "energy_above_hull_meV_per_atom": 31, "magnetic_order": "none"}, "notes_on_the_results": {"notes": ["By Löwdin's projections, Al1's p orbital along the axis of Vzz holds 0.60 electrons, and the two across it 0.73 each on average; Al2's p orbital along the axis of Vzz holds 0.80 electrons, and the two across it 0.62 each on average. These counts move charge from anions to cations, so they compare only between sites with like neighbours, and to about 0.03 electron. In our tests an imbalance of under 0.2 electron followed the gradient poorly.", "At Mo and Ga, a coarser mesh of k-points may change the gradient by up to a quarter, or by 0.04 × 10²¹ V/m² where it is small."]}, "run_times": {"this_property": ["r²SCAN single point with electric field gradients (12 atoms, 1,352 k-points): 7 s on 16 vCPUs (AMD EPYC).", "r²SCAN single point with electric field gradients (12 atoms, 600 k-points): 13 s on 4 vCPUs (AMD EPYC).", "r²SCAN single point (12 atoms, 600 k-points): 22 s on 4 vCPUs (AMD EPYC).", "Together these used 4.2 vCPU-minutes."]}}